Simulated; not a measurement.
{"formula": "Cs3KOBr2", "space_group": "Immm", "property": "relaxed structure and formation energy", "method": {"name": "r²SCAN+rVV10", "program": "dft"}, "notes": ["A learned potential took the relaxation's first steps, and DFT finished it. No distortion of lower symmetry was looked for, except any that an order of spins or orbitals brings, so the crystal may be unstable against one.", "The hull is built from a list of measured and predicted phases of these elements, in the same method. Most of those were relaxed by a learned potential and then loosely by DFT, which in a few left the potential's cell as it was.", "A label such as Cs1 counts that element's sites, in the structure's order.", "The formation energy is relative to bcc Cs, bcc K, O₂ molecules and solid Br₂.", "Our list of phases has no other structure of this formula, so none was compared."], "caution": "Some of these results are doubtful; see the notes after them.", "structure": {"cell": {"a": 5.222, "b": 5.658, "c": 18.097}, "sites": [["Cs", "2a", 0, 0, 0], ["Cs", "4j", 0.5, 0, 0.3453], ["K", "2c", 0.5, 0.5, 0], ["O", "2d", 0.5, 0, 0.5], ["Br", "4j", 0.5, 0, 0.1392]], "relaxed_in": "r²SCAN+rVV10", "before_relaxation": {"source": "a calculated one from the Alexandria database", "space_group": "Immm", "cell": {"a": 5.341, "b": 5.843, "c": 18.581}, "sites": [["Cs", "2a", 0, 0, 0], ["Cs", "4j", 0.5, 0, 0.3466], ["K", "2c", 0.5, 0.5, 0], ["O", "2d", 0.5, 0, 0.5], ["Br", "4j", 0.5, 0, 0.1398]]}}, "values": {"formation_energy_eV_per_atom": -1.669, "energy_above_hull_meV_per_atom": 40, "cohesive_energy_eV_per_atom": 2.96, "band_gap_eV": 0.95, "gap_is_direct": true, "least_direct_gap_eV": 0.95, "density_g_per_cm3": 3.81, "volume_Å3_per_atom": 38.19, "magnetic_order": "none", "dimensions_of_bonding": 3, "is_polar": false, "nearest_neighbours_Å": {"K–O": 2.61, "Cs–O": 2.8, "Cs–Br": 3.63}, "neighbours": {"Cs1": "2 O at 2.83 Å (180° apart) and 4 Br at 3.63 Å [CsO₂Br₄ octahedron]", "Cs2": "1 O at 2.80 Å, 5 Br (1 at 3.73 and 4 at 3.86 Å) and 2 K at 3.83 Å [CsOBr₅ octahedron, angles 85 to 94°]", "K": "2 O at 2.61 Å (180° apart) and 4 Br at 3.79 Å [KO₂Br₄ octahedron, uneven bonds, angles 83 to 97°]", "O": "2 K at 2.61 Å and 4 Cs (2 at 2.80 and 2 at 2.83 Å)", "Br": "7 Cs (2 at 3.63, 1 at 3.73 and 4 at 3.86 Å) and 2 K at 3.79 Å"}, "shortest_distances_of_other_pairs_Å": {"Cs–Cs": 3.98}, "lowest_mixture_of_other_formulas": [{"formula": "Cs2K2OBr2", "space_group": "I4/mmm", "share_of_atoms": 0.5, "formation_energy_eV_per_atom": -1.705, "structure_is_by_analogy": true}, {"formula": "Cs3OBr", "space_group": "P6_3/mmc", "share_of_atoms": 0.357, "formation_energy_eV_per_atom": -1.576, "structure_is_from": "the Materials Project"}, {"formula": "CsBr", "space_group": "Pm-3m", "share_of_atoms": 0.143, "formation_energy_eV_per_atom": -2.06, "structure_is_from": "the Materials Project"}], "energy_above_that_mixture_meV_per_atom": 40}, "notes_on_the_results": {"notes": ["No moments survive from a start with parallel spins.", "The band gap is direct, at Γ.", "At its size, the gap in r²SCAN+rVV10 is typically 20 to 40% too narrow, by our tests, and can be under half the real one."], "on_the_method": {"known_error": "On compounds with a large volume per atom in our tests, it missed measured formation enthalpies by 0.06 eV per atom and volumes by 1.7% on average. Its competing phases and elements may have used any of our builds. Put on one zero, their energies agreed within 0.13 meV per atom in nine of ten, but about one magnetic run in fifty ended in another state."}}, "run_times": {"relaxation_and_ground_state": ["The learned potential PET-MAD, first guess at the structure, which DFT may not use (7 atoms): 15 s on 4 vCPUs (Intel Xeon).", "r²SCAN+rVV10 single point (7 atoms, 36 k-points, spin-polarised): 11 s on 4 vCPUs (Intel Xeon).", "r²SCAN+rVV10 relaxation (7 atoms, 72 k-points, 6 steps): 15 s on 4 vCPUs (Intel Xeon).", "r²SCAN+rVV10 relaxation (7 atoms, 147 k-points, 2 steps): 8 s on 16 vCPUs (Intel Xeon).", "r²SCAN+rVV10 single point with band energies (7 atoms, 120 k-points, bands at 91 k-points): 7 s on 16 vCPUs (Intel Xeon).", "r²SCAN+rVV10 single point with band energies (7 atoms, 120 k-points, bands at 4 k-points): 7 s on 4 vCPUs (Intel Xeon).", "Together these used 7.2 vCPU-minutes."]}}